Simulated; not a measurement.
{"formula": "Cs2HgI", "space_group": "Cmcm", "property": "orbital make-up of the electronic states", "method": {"name": "r²SCAN+rVV10, with Löwdin's projections of the states", "program": "our DFT code", "known_error": "In our tests on 61 crystals, our DFT code and VASP agreed within 0.05 eV on a centre and 1 point on a share nine times in ten, but another choice of orbitals often changes a share by 10 to 60% of itself, and typically moves a centre by 0.1 eV, or by 0.3 for an early metal's d and 0.7 for a metal's p."}, "notes": ["Our DFT code projects the states on free atoms' orbitals, made orthogonal by Löwdin's method, and our own script averages over energy, so counts and shares are approximate.", "A shell's centre is the mean energy of the middle 80% of its filled states, over all its element's atoms, and its marks are the means around their 10% and 90% points. Its count includes its share of the bonds, so a formally empty shell has one too.", "Energies are from the Fermi level, and states are counted down to −17 eV. A shell may have gaps between its marks, so its centre is a mean and needn't be a level. Weight in a distant band can pull a mark far out, and the centre too.", "Densities of states are of both spins, and are converged to about 5%, except beside narrow peaks and in dips. Those at the Fermi level are averaged over about 0.1 eV, so beside a steep edge they take in its tail.", "The empty d shell of Cs isn't projected on, though those of Ca, Sr and Ba are. So the other atoms' figures take in part of that weight, and can read up to about a fifth higher than they would beside one of those three.", "These states are calculated without spin–orbit coupling, which would split Cs 5p, Hg 5d and I 5p."], "caution": "Some of these results are doubtful; see the notes after them.", "values": {"filled_shells": {"Cs 5p": {"electrons_per_atom": 6.0, "centre_eV": -10.73, "lower_mark_eV": -10.9, "upper_mark_eV": -10.6}, "Hg 5d": {"electrons_per_atom": 10.0, "centre_eV": -7.74, "lower_mark_eV": -8.2, "upper_mark_eV": -7.3}, "I 5p": {"electrons_per_atom": 5.8, "centre_eV": -4.19, "lower_mark_eV": -4.5, "upper_mark_eV": -4.0}}, "states_at_the_fermi_level_per_eV_per_atom": 0.45, "mean_states_per_eV_per_atom_in_ranges_from_the_fermi_level": {"−1.5 to 0 eV": 0.17, "−0.3 to 0 eV": 0.31, "0 to 0.3 eV": 0.55, "0 to 1.5 eV": 0.65}, "shares_at_the_fermi_level_percent": {"I 5p": 1, "the rest": 99}, "states_at_the_fermi_level_per_eV_per_atom_of_its_element": {"Hg 5d": 0.004, "I 5p": 0.022}}, "structure": {"cell": {"a": 5.513, "b": 29.52, "c": 5.177}, "sites": [["Cs", "4c", 0, 0.0649, 0.25], ["Cs", "4c", 0, 0.3218, 0.25], ["Hg", "4c", 0, 0.473, 0.25], ["I", "4c", 0, 0.193, 0.25]], "relaxed_in": "r²SCAN+rVV10", "starting_structure": "a calculated one from the Alexandria database"}, "ground_state": {"method": "r²SCAN+rVV10", "program": "our DFT code", "energy_above_hull_meV_per_atom": 58, "magnetic_order": "none"}, "notes_on_the_results": {"notes": ["Within 1.5 eV of the Fermi level the density of states, per eV and atom and averaged over about 0.1 eV, is highest (0.94) at +1.45 eV. Unaveraged, it is under 0.002, as in a gap or a very light band, from about −2.74 to −0.99 eV.", "The rest of the states lies in shells that aren't named, such as most elements' outer s, or in no orbital, as between the atoms. At the Fermi level it is so large that the named shells are a poor description. Most metals' empty p shells aren't projected on, so their neighbours' counts and shares take in part of that weight."]}, "run_times": {"this_property": ["Our DFT code, r²SCAN+rVV10 single point with density of states (8 atoms, 7×7×7 k-mesh, 1,872-point k-mesh for the density of states): 1.7 min on 16 vCPUs (Intel Xeon)."]}}